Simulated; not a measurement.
{"formula": "LiGaSe2", "space_group": "Pna2_1", "property": "Raman spectrum", "method": {"name": "harmonic modes at Γ, from force constants, Born charges and Raman tensors by perturbation theory in r²SCAN, with Placzek's formula for a powder's areas at 532 nm and 300 K, off resonance", "program": "The DFT code, with our own scripts for the modes, their symmetries and their areas", "known_error": "In our tests on 40 insulators, half of 110 measured Raman lines were met within 1.4%, and nine in ten within 7%; the line of largest area was the one that is measured strongest in 8 of 10 crystals (whose spectra we took from memory), and no efficiency was set against a measured one."}, "notes": ["Strongest means of largest area. Widths aren't calculated, and a narrow line may stand taller.", "Only a few kinds of bond are examined in naming a mode's motion, so it may also stretch others.", "Stability away from Γ wasn't calculated.", "The remaining notes are on the crystal's structure and ground state.", "The gap in r²SCAN is typically 20 to 30% too narrow, by our tests."], "caution": "Some of these results are doubtful; see the notes after them.", "values": {"lines_allowed_by_symmetry": 45, "strongest_line_cm-1": 165, "strongest_line_percent_of_area": 46, "strongest_line_efficiency_1e-9_per_cm_per_sr": 730, "total_efficiency_1e-9_per_cm_per_sr": 1600, "lines": [{"frequency_cm-1": 54, "symmetry": "A2", "area_percent_of_strongest": 4, "kinetic_energy_and_motion": "Se 71%, Ga 26%"}, {"frequency_cm-1": 57, "symmetry": "B1", "area_percent_of_strongest": 2, "kinetic_energy_and_motion": "Se 73%, Ga 23%"}, {"frequency_cm-1": 58, "symmetry": "A1", "area_percent_of_strongest": 5, "kinetic_energy_and_motion": "Se 69%, Ga 28%"}, {"frequency_cm-1": 74, "symmetry": "A1", "area_percent_of_strongest": 9, "kinetic_energy_and_motion": "Se 88%"}, {"frequency_cm-1": 74, "symmetry": "A2", "area_percent_of_strongest": 4, "kinetic_energy_and_motion": "Se 60%, Ga 38%"}, {"frequency_cm-1": 85, "symmetry": "B2", "area_percent_of_strongest": "<1", "kinetic_energy_and_motion": "Se 80%, Ga 15%"}, {"frequency_cm-1": 85, "symmetry": "B1", "area_percent_of_strongest": 3, "kinetic_energy_and_motion": "Se 73%, Ga 23%"}, {"frequency_cm-1": 88, "symmetry": "A1", "area_percent_of_strongest": 16, "kinetic_energy_and_motion": "Se 61%, Ga 36%"}, {"frequency_cm-1": 88, "symmetry": "A2", "area_percent_of_strongest": 5, "kinetic_energy_and_motion": "Se 77%, Ga 20%"}, {"frequency_cm-1": 98, "symmetry": "B1", "area_percent_of_strongest": 4, "kinetic_energy_and_motion": "Se 66%, Ga 31%"}, {"frequency_cm-1": 101, "symmetry": "A2", "area_percent_of_strongest": 3, "kinetic_energy_and_motion": "Se 92%"}, {"frequency_cm-1": 104, "symmetry": "B2", "area_percent_of_strongest": "<1", "kinetic_energy_and_motion": "Se 78%, Ga 18%"}, {"frequency_cm-1": 111, "symmetry": "A1", "area_percent_of_strongest": 17, "kinetic_energy_and_motion": "Se 56%, Ga 41%"}, {"frequency_cm-1": 113, "symmetry": "B2", "area_percent_of_strongest": 8, "kinetic_energy_and_motion": "Ga 51%, Se 48%"}, {"frequency_cm-1": 125, "symmetry": "B2", "area_percent_of_strongest": "<1", "kinetic_energy_and_motion": "Se 87%"}, {"frequency_cm-1": 126, "symmetry": "B1", "area_percent_of_strongest": "<1", "kinetic_energy_and_motion": "Se 81%, Ga 17%"}, {"frequency_cm-1": 128, "symmetry": "A2", "area_percent_of_strongest": 7, "kinetic_energy_and_motion": "Se 59%, Ga 38%"}, {"frequency_cm-1": 165, "symmetry": "A1", "area_percent_of_strongest": 100, "kinetic_energy_and_motion": "Se 99%"}, {"frequency_cm-1": 173, "symmetry": "A2", "area_percent_of_strongest": "<1", "kinetic_energy_and_motion": "Se 87%"}, {"frequency_cm-1": 188, "symmetry": "B1", "area_percent_of_strongest": "<1", "kinetic_energy_and_motion": "Se 90%"}, {"frequency_cm-1": 206, "symmetry": "B2", "area_percent_of_strongest": "<1", "kinetic_energy_and_motion": "Se 99%; stretches Ga–Se"}, {"frequency_cm-1": 235, "symmetry": "A1", "area_percent_of_strongest": 5, "kinetic_energy_and_motion": "Se 54%, Ga 46%; stretches Ga–Se"}, {"frequency_cm-1": 236, "symmetry": "B1", "area_percent_of_strongest": 2, "kinetic_energy_and_motion": "Se 56%, Ga 44%; stretches Ga–Se"}, {"frequency_cm-1": 237, "symmetry": "B2", "area_percent_of_strongest": 2, "kinetic_energy_and_motion": "Ga 63%, Se 36%; stretches Ga–Se"}, {"frequency_cm-1": 237, "symmetry": "A1", "area_percent_of_strongest": 2, "kinetic_energy_and_motion": "Ga 63%, Se 36%; stretches Ga–Se"}, {"frequency_cm-1": 238, "symmetry": "B2", "area_percent_of_strongest": 1, "kinetic_energy_and_motion": "Se 58%, Ga 42%; stretches Ga–Se"}, {"frequency_cm-1": 242, "symmetry": "A2", "area_percent_of_strongest": "<1", "kinetic_energy_and_motion": "Se 55%, Ga 45%; stretches Ga–Se"}, {"frequency_cm-1": 245, "symmetry": "A2", "area_percent_of_strongest": 2, "kinetic_energy_and_motion": "Ga 57%, Se 43%; stretches Ga–Se"}, {"frequency_cm-1": 246, "symmetry": "B1", "area_percent_of_strongest": "<1", "kinetic_energy_and_motion": "Ga 60%, Se 39%; stretches Ga–Se"}, {"frequency_cm-1": 248, "symmetry": "A1", "area_percent_of_strongest": 2, "kinetic_energy_and_motion": "Se 51%, Ga 49%; stretches Ga–Se"}, {"frequency_cm-1": 249, "symmetry": "B2", "area_percent_of_strongest": "<1", "kinetic_energy_and_motion": "Ga 69%, Se 30%; stretches Ga–Se"}, {"frequency_cm-1": 253, "symmetry": "A2", "area_percent_of_strongest": 1, "kinetic_energy_and_motion": "Ga 60%, Se 40%; stretches Ga–Se"}, {"frequency_cm-1": 260, "symmetry": "B1", "area_percent_of_strongest": "<1", "kinetic_energy_and_motion": "Ga 59%, Se 39%; stretches Ga–Se"}, {"frequency_cm-1": 314, "symmetry": "A2", "area_percent_of_strongest": "<1", "kinetic_energy_and_motion": "Li 92%; stretches Li–Se"}, {"frequency_cm-1": 314, "symmetry": "A1", "area_percent_of_strongest": 3, "kinetic_energy_and_motion": "Li 93%; stretches Li–Se"}, {"frequency_cm-1": 319, "symmetry": "B2", "area_percent_of_strongest": "<1", "kinetic_energy_and_motion": "Li 95%; stretches Li–Se"}, {"frequency_cm-1": 326, "symmetry": "A1", "area_percent_of_strongest": 1, "kinetic_energy_and_motion": "Li 96%; stretches Li–Se"}, {"frequency_cm-1": 328, "symmetry": "B1", "area_percent_of_strongest": "<1", "kinetic_energy_and_motion": "Li 94%; stretches Li–Se"}, {"frequency_cm-1": 329, "symmetry": "A2", "area_percent_of_strongest": "<1", "kinetic_energy_and_motion": "Li 94%; stretches Li–Se"}, {"frequency_cm-1": 331, "symmetry": "B2", "area_percent_of_strongest": "<1", "kinetic_energy_and_motion": "Li 93%; stretches Li–Se"}, {"frequency_cm-1": 335, "symmetry": "B1", "area_percent_of_strongest": "<1", "kinetic_energy_and_motion": "Li 94%; stretches Li–Se"}, {"frequency_cm-1": 337, "symmetry": "B1", "area_percent_of_strongest": "<1", "kinetic_energy_and_motion": "Li 93%; stretches Li–Se"}, {"frequency_cm-1": 338, "symmetry": "A1", "area_percent_of_strongest": 3, "kinetic_energy_and_motion": "Li 93%; stretches Li–Se"}, {"frequency_cm-1": 345, "symmetry": "B2", "area_percent_of_strongest": "<1", "kinetic_energy_and_motion": "Li 95%; stretches Li–Se"}, {"frequency_cm-1": 353, "symmetry": "A2", "area_percent_of_strongest": "<1", "kinetic_energy_and_motion": "Li 94%; stretches Li–Se"}], "optical_modes_by_where_symmetry_allows_them": {"Raman": "12A2", "Raman and infrared": "11A1 + 11B1 + 11B2"}, "mean_electronic_permittivity": 5.28}, "structure": {"cell": {"a": 6.878, "b": 8.278, "c": 6.591}, "sites": [["Li", "4a", 0.0875, 0.1218, 0], ["Ga", "4a", 0.0729, 0.626, 0.0032], ["Se", "4a", 0.0662, 0.6184, 0.3704], ["Se", "4a", 0.0937, 0.1346, 0.3871]], "relaxed_in": "r²SCAN", "starting_structure": "a measured one from the Crystallography Open Database"}, "ground_state": {"method": "r²SCAN", "program": "dft", "energy_above_hull_meV_per_atom": 0, "magnetic_order": "none"}, "notes_on_the_results": {"notes": ["In the vibration at 165 cm⁻¹, with the largest move of an atom taken as 0.1 Å, the first-order changes of length include +0.05 to +0.06 Å for Ga–Se (2.40 to 2.42 Å long) and −0.06 Å for Li–Se (2.53 to 2.57 Å long).", "For the three strongest lines, the sites with at least 15% of the kinetic energy are: Se1 (51%) and Se2 (48%) in the A1 line at 165 cm⁻¹; Ga (41%), Se2 (32%) and Se1 (24%) in the A1 line at 111 cm⁻¹; Se2 (45%), Ga (36%) and Se1 (17%) in the A1 line at 88 cm⁻¹. An element's sites are numbered in the structure's order.", "With a least direct gap of only 2.73 eV in r²SCAN, the Raman strengths are rough, and in our test a gap of 1.2 eV gave ZnO the wrong strongest line. They grow fast as a gap narrows, so any error in the gap shows in them, and a laser of 2.33 eV that is near the real gap, or above it, gives other strengths, by resonance.", "Polar modes are given at their transverse frequencies, with only the Raman area that is scattered within about 15 cm⁻¹ of those. Their longitudinal and oblique waves scatter at other frequencies, up to 368 cm⁻¹, and are left out of the lines, the total and the shares."]}, "run_times": {"this_property": ["r²SCAN DFPT Γ-point phonons, permittivity and Born charges with their ground state (16 atoms, 48 k-points, further k-points of its own for the field's response): 74 s on 16 vCPUs (AMD EPYC).", "r²SCAN DFPT Raman tensors and χ⁽²⁾ with their ground state (16 atoms, 48 k-points, 150-point k-mesh for the density and further k-points of its own for the field's response): 3.8 min on 16 vCPUs (AMD EPYC).", "Together these used 81 vCPU-minutes."]}}